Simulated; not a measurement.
{"material": "amorphous Ta₅₂Y₄₈ oxide", "family": "amorphous high-κ oxides", "design": {"base": "Y", "second": "Ta", "second_percent": 52, "third": null, "third_percent": 0, "fourth": null, "fourth_percent": 0, "nitrogen": 0}, "nominal_atomic_percent": {"O": 66.89, "Ta": 17.22, "Y": 15.89}, "method": "One cell of this glass, which learned potentials quenched from the melt and DFT then relaxed. One cell's values scatter about the glass's. Springs kept the hot anions from pairing. So fast a quench leaves more disorder than a real glass has, and the composition may really crystallise or unmix. VASP then calculated the cells in r²SCAN+rVV10 at one k-point, without spin. A cell counts as relaxed if no force is over 0.15 eV/Å. A learned potential proposes how the ions follow a strain or a field, and directions in which it slides are pinned. That can leave one cell's modulus a fifth too high. The moduli are Voigt's averages, an upper bound. Neighbours are counted within 1.32 times the cation's usual distance to its three nearest anions, and their means are over the cations. The mean bond length averages each kind of bond's median. The formation energy is from the elements' crystals and molecules, whose runs had their own cutoff and k-meshes, with no correction. The electrons' responses are plain r²SCAN's. The spectrum is of independent electrons on a finer mesh, with the empty bands raised by HSE06's shift. Tauc's line is fitted where α is 30,000 to 200,000 per cm, and no gap is given where it ends well below the cells' lowest transitions. The index is at 633 nm, from ε∞ in a finite field, with that spectrum's dispersion.", "check_against_measurements": {"summary": "Against measurements on dense films and bulk glasses of oxides and oxynitrides, this method's mean error, and its root-mean-square error in a change, were: density 1% low and 5% (45 cases); Young's modulus 18% low and 21% (29 cases); index 1% high and 3% (34 cases); dielectric constant κ 3% low and 37% (76 cases); Tauc gap 13% low and 23% (31 cases, and 1 with no value). Over amorphous materials of all sorts, they were 1% high and 2% for 50 bond lengths, and 1% high and 13% for 53 coordination numbers. No formation energy or thermal conductivity was compared.", "properties": {"density": {"bar": "met", "least_change_taken_as_resolved": "12%"}, "Young's modulus": {"bar": "missed, with an error in a change of 21% (23% among films), against a bar of 11% and 64% for predicting no change", "least_change_taken_as_resolved": "26%"}, "refractive index": {"bar": "missed, with an error in a change of 4.1% among films, against a bar of 3.5% and 19% for predicting no change", "least_change_taken_as_resolved": "7%"}, "dielectric constant κ": {"bar": "missed, with an error in a change of 37% (45% among films), against a bar of 15% and 90% for predicting no change", "least_change_taken_as_resolved": "57%"}, "Tauc gap": {"bar": "missed, with an error in a change of 23%, against a bar of 9% and 39% for predicting no change", "least_change_taken_as_resolved": "26%"}, "mean bond length": {"bar": "missed, with an error in a change of 2.7% among films, against a bar of 2% and 22% for predicting no change", "least_change_taken_as_resolved": "4%"}, "mean coordination number": {"bar": "missed, with an error in a change of 13% (15% among films), against a bar of 10% and 69% for predicting no change", "least_change_taken_as_resolved": "17%"}}}, "atoms_in_the_cell": {"O": 69, "Ta": 18, "Y": 16}, "density_g_per_cm3": 7.139, "youngs_modulus_gpa": 118.712, "mean_coordination": 6.529, "mean_bond_length_angstrom": 2.162, "formation_energy_ev_per_atom": -3.455, "bulk_modulus_gpa": 103.425, "shear_modulus_gpa": 45.355, "failures": [], "structure_from_the_learned_potential": {"cubic_cell_side_angstrom": 11.112, "positions_angstrom": {"O": [[6.865, 8.914, 4.787], [5.48, 0.846, 1.33], [6.418, 0.784, 3.861], [7.209, 2.744, 1.901], [3.707, 1.6, 3.262], [1.963, 8.999, 7.091], [8.283, 0.886, 8.858], [7.588, 6.458, 10.567], [5.46, 3.202, 4.477], [2.581, 6.334, 5.764], [8.597, 6.527, 4.817], [3.194, 2.39, 9.802], [9.789, 1.128, 5.273], [3.697, 9.739, 9.067], [1.941, 4.067, 3.025], [0.711, 9.926, 4.733], [3.432, 4.685, 8.228], [2.481, 7.009, 2.908], [2.096, 4.919, 0.407], [8.019, 10.951, 1.732], [7.321, 7.321, 6.85], [4.997, 4.44, 10.455], [2.54, 7.901, 0.179], [1.963, 0.883, 1.348], [8.928, 6.889, 8.588], [3.008, 0.723, 7.414], [5.156, 7.329, 9.445], [5.239, 7.724, 3.105], [9.626, 0.855, 10.921], [1.083, 3.642, 6.869], [10.935, 6.323, 3.724], [6.064, 11.102, 9.746], [0.795, 10.976, 9.938], [10.101, 4.508, 1.917], [9.352, 10.069, 3.79], [8.387, 3.53, 10.845], [10.512, 3.067, 8.842], [0.525, 2.658, 0.117], [8.83, 4.855, 6.79], [4.669, 6.378, 1.086], [4.9, 8.696, 6.818], [5.835, 5.876, 4.797], [3.149, 3.861, 5.414], [6.248, 2.436, 9.501], [10.15, 8.401, 6.085], [4.71, 3.827, 1.993], [3.602, 10.586, 5.142], [5.264, 9.07, 0.562], [10.73, 3.913, 4.733], [6.926, 8.878, 8.71], [1.885, 6.643, 8.694], [11.006, 10.048, 1.534], [5.81, 11.036, 6.942], [3.629, 9.663, 2.483], [10.678, 8.385, 9.567], [0.114, 6.191, 6.725], [7.665, 5.739, 2.633], [5.193, 2.64, 7.255], [10.086, 7.552, 1.274], [10.948, 0.086, 7.367], [8.455, 10.177, 6.752], [6.256, 5.106, 8.096], [1.63, 1.581, 4.876], [7.704, 2.293, 6.748], [8.348, 3.618, 4.339], [8.678, 9.148, 10.976], [10.517, 1.494, 2.417], [7.658, 8.366, 2.416], [10.486, 5.613, 10.586]], "Ta": [[6.728, 1.289, 7.988], [9.355, 6.674, 6.707], [9.177, 9.46, 2.0], [6.771, 9.251, 6.627], [3.492, 10.001, 6.919], [1.444, 3.374, 4.726], [10.237, 10.445, 5.724], [6.906, 7.129, 3.829], [5.375, 9.395, 9.859], [10.191, 3.746, 10.559], [5.512, 2.143, 2.746], [9.423, 5.023, 3.57], [6.827, 6.725, 8.754], [9.414, 7.417, 10.601], [4.592, 3.343, 9.005], [0.106, 0.753, 0.89], [3.72, 7.897, 1.737], [1.92, 5.434, 7.233]], "Y": [[2.724, 2.96, 1.052], [9.846, 2.931, 6.638], [7.428, 1.329, 0.041], [0.959, 7.717, 5.068], [9.75, 10.474, 9.249], [1.659, 8.833, 9.42], [3.429, 6.025, 10.277], [0.715, 6.01, 1.671], [6.604, 4.792, 0.89], [4.0, 5.147, 3.762], [5.93, 10.075, 2.598], [8.593, 1.444, 3.478], [1.382, 1.511, 8.65], [2.192, 11.036, 3.36], [6.718, 4.169, 5.994], [4.07, 1.704, 5.531]]}}, "structure_relaxed_by_dft": {"cubic_cell_side_angstrom": 11.039, "positions_angstrom": {"O": [[6.882, 8.844, 4.784], [5.415, 0.898, 1.279], [6.29, 0.839, 3.865], [7.121, 2.793, 1.874], [3.618, 1.636, 3.194], [1.988, 8.978, 7.081], [8.538, 1.328, 8.481], [7.537, 6.418, 10.517], [5.294, 3.257, 4.453], [2.633, 6.33, 5.699], [8.534, 6.406, 4.784], [3.24, 2.304, 9.849], [9.773, 1.097, 5.27], [3.763, 9.773, 9.064], [1.888, 4.048, 3.076], [0.73, 9.827, 4.727], [3.34, 4.508, 8.204], [2.462, 7.001, 2.91], [2.038, 4.851, 0.383], [7.935, 10.931, 1.793], [7.272, 7.165, 6.788], [5.013, 4.424, 10.367], [2.441, 7.806, 0.194], [1.92, 0.821, 1.347], [8.876, 6.731, 8.533], [2.984, 0.759, 7.384], [5.124, 7.312, 9.383], [5.202, 7.756, 3.079], [9.49, 0.759, 10.82], [0.932, 3.584, 6.786], [10.869, 6.261, 3.681], [6.48, 10.92, 9.592], [0.75, 10.894, 9.923], [10.092, 4.458, 1.786], [9.281, 9.971, 3.827], [8.379, 3.566, 10.758], [10.606, 3.152, 8.928], [0.547, 2.579, 0.15], [8.814, 4.694, 6.764], [4.66, 6.374, 1.041], [4.893, 8.593, 6.842], [5.767, 5.867, 4.707], [2.987, 3.873, 5.507], [6.252, 2.324, 9.412], [10.044, 8.313, 6.076], [4.632, 3.869, 1.985], [3.617, 10.517, 5.105], [5.275, 9.038, 0.539], [10.507, 3.784, 4.622], [6.996, 8.69, 8.648], [1.924, 6.583, 8.559], [10.97, 9.969, 1.625], [5.765, 10.898, 6.939], [3.614, 9.651, 2.404], [10.56, 8.388, 9.415], [0.155, 6.107, 6.612], [7.669, 5.776, 2.546], [5.2, 2.553, 7.215], [9.991, 7.55, 1.281], [10.907, 0.079, 7.347], [8.381, 10.169, 6.846], [6.178, 4.986, 8.028], [1.603, 1.513, 4.835], [7.541, 2.183, 6.355], [8.144, 3.665, 4.154], [8.598, 9.127, 10.928], [10.33, 1.493, 2.363], [7.574, 8.353, 2.383], [10.489, 5.711, 10.535]], "Ta": [[6.775, 1.281, 7.828], [9.309, 6.524, 6.655], [9.112, 9.421, 2.002], [6.748, 9.123, 6.625], [3.523, 9.979, 6.9], [1.288, 3.298, 4.739], [10.195, 10.336, 5.713], [6.878, 7.103, 3.778], [5.449, 9.328, 9.778], [10.193, 3.838, 10.639], [5.433, 2.193, 2.713], [9.366, 4.966, 3.467], [6.785, 6.6, 8.701], [9.342, 7.408, 10.506], [4.598, 3.258, 8.977], [0.067, 0.725, 0.862], [3.703, 7.87, 1.718], [1.942, 5.332, 7.116]], "Y": [[2.669, 2.902, 1.131], [9.689, 2.672, 6.894], [7.396, 1.4, 0.105], [0.975, 7.638, 5.03], [9.527, 10.44, 9.107], [1.628, 8.81, 9.352], [3.385, 5.954, 10.184], [0.752, 6.079, 1.629], [6.527, 4.819, 0.897], [3.874, 5.113, 3.83], [5.881, 10.054, 2.586], [8.491, 1.468, 3.563], [1.388, 1.542, 8.726], [2.146, 10.932, 3.325], [6.698, 4.182, 5.875], [3.991, 1.728, 5.489]]}}, "run_times": ["melt and quench on the learned potential PET-MAD-S 1.6 (with VASP's single points, to correct its pressure), 6 runs (102 to 103 atoms): 6,315 to 9,760 s each on 4 vCPUs (AMD EPYC).", "r²SCAN+rVV10 relaxation in VASP, 6 runs (102 to 103 atoms): 449 to 1,371 s each on 16 vCPUs (AMD EPYC, Intel Xeon).", "r²SCAN response to a field in VASP, 4 runs (102 to 103 atoms): 1,444 to 2,786 s each on 16 vCPUs (AMD EPYC, Intel Xeon).", "r²SCAN+rVV10 force constants in VASP, 4 runs (102 to 103 atoms): 737 to 993 s each on 16 vCPUs (AMD EPYC, Intel Xeon).", "r²SCAN+rVV10 elastic constants in VASP, 6 runs (102 to 103 atoms): 1,051 to 1,354 s each on 16 vCPUs (AMD EPYC, Intel Xeon).", "HSE06 levels in VASP, 4 runs (102 to 103 atoms): 254 to 581 s each on 16 vCPUs (AMD EPYC, Intel Xeon).", "r²SCAN optical spectrum in VASP, 4 runs (102 to 103 atoms): 654 to 1,527 s each on 16 vCPUs (AMD EPYC, Intel Xeon)."]}